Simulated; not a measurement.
{"formula": "CsCeSeF2", "space_group": "Cmcm", "property": "orbital make-up of the electronic states", "method": {"name": "r²SCAN+rVV10, with Löwdin's projections of the states", "program": "our DFT code", "known_error": "In our tests on 61 crystals, our DFT code and VASP agreed within 0.05 eV on a centre and 1 point on a share nine times in ten, but another choice of orbitals often changes a share by 10 to 60% of itself, and typically moves a centre by 0.1 eV, or by 0.3 for an early metal's d and 0.7 for a metal's p."}, "notes": ["Our DFT code projects the states on free atoms' orbitals, made orthogonal by Löwdin's method, and our own script averages over energy, so counts and shares are approximate.", "A shell's centre is the mean energy of the middle 80% of its filled states, over all its element's atoms, and its marks are the means around their 10% and 90% points. Its count includes its share of the bonds, so a formally empty shell has one too.", "What a shell has below the lowest energy that is counted, as in the 2s bands of N, O and F, is left out, so its count can be short.", "Energies are from the Fermi level, and states are counted down to −12 eV, or −17 for Cs 5p. A shell may have gaps between its marks, so its centre is a mean and needn't be a level. Weight in a distant band can pull a mark far out, and the centre too.", "Densities of states are of both spins, and are converged to about 5%, except beside narrow peaks and in dips. Those at the Fermi level are averaged over about 0.1 eV, so beside a steep edge they take in its tail.", "The empty d shell of Cs isn't projected on, though those of Ca, Sr and Ba are. So the other atoms' figures take in part of that weight, and can read up to about a fifth higher than they would beside one of those three.", "Most metals' empty p shells aren't projected on, so their neighbours' counts and shares take in part of that weight.", "The d shell of Ce is wide enough to take in part of the neighbours' states, so its weight in the filled states and at the Fermi level can be too high.", "These states are calculated without spin–orbit coupling, which would split Ce 4f, Cs 5p and Se 4p.", "The remaining notes are on the crystal's structure and ground state.", "r²SCAN leaves the 4f electron of trivalent Ce at the Fermi level, which can make an insulator a metal. A partly filled 4f shell has several states in r²SCAN, and a calculation can end in one that is up to 0.1 eV per atom above the lowest.", "Without a U, r²SCAN+rVV10 can turn an insulating oxide or halide with moments into a metal.", "r²SCAN+rVV10 can give a metal moments that are too large, or that the real one lacks, and can choose the wrong order."], "caution": "The crystal's structure or ground state is in some doubt; see the notes after the results.", "structure": {"cell": {"a": 4.269, "b": 14.596, "c": 8.456}, "sites": [["Cs", "4c", 0, 0.2639, 0.25], ["Ce", "4a", 0, 0, 0], ["Se", "4c", 0, 0.5302, 0.25], ["F", "8f", 0, 0.1485, 0.5487]], "relaxed_in": "r²SCAN+rVV10", "starting_structure": "a calculated one from the Alexandria database"}, "values": {"filled_shells": {"Cs 5p": {"electrons_per_atom": 5.9, "centre_eV": -8.68, "lower_mark_eV": -8.9, "upper_mark_eV": -7.5}, "Ce 5d": {"electrons_per_atom": 1.2, "centre_eV": -4.22, "lower_mark_eV": -6.2, "upper_mark_eV": -2.5}, "Ce 4f": {"electrons_per_atom": 1.2, "centre_eV": -0.44, "lower_mark_eV": -4.1, "upper_mark_eV": 0.0}, "Se 4p": {"electrons_per_atom": 4.7, "centre_eV": -2.89, "lower_mark_eV": -3.9, "upper_mark_eV": -2.4}, "F 2p": {"electrons_per_atom": 5.6, "centre_eV": -5.4, "lower_mark_eV": -6.3, "upper_mark_eV": -4.8}}, "states_at_the_fermi_level_per_eV_per_atom": null, "mean_states_per_eV_per_atom_in_ranges_from_the_fermi_level": {"−1.5 to 0 eV": 0.13, "−0.3 to 0 eV": 0.67, "0 to 0.3 eV": 0.053, "0 to 1.5 eV": 0.44}, "shares_at_the_fermi_level_percent": {"Ce 4f": 97, "Ce 5d": 3}, "states_at_the_fermi_level_per_eV_per_atom_of_its_element": null}, "ground_state": {"method": "r²SCAN+rVV10", "program": "our DFT code", "energy_above_hull_meV_per_atom": 68, "magnetic_order": "ferromagnetic", "kind_of_order_is_decided_in_this_method": false}, "notes_on_the_results": {"notes": ["No value is given for the states at the Fermi level, since the states vary too steeply with energy there for an average to describe them.", "Within 1.5 eV of the Fermi level the density of states, per eV and atom and averaged over about 0.1 eV, is highest (1.50) at +1.00 eV. It stays above half of that from +0.93 to +1.13 eV. Unaveraged, it is under 0.002, as in a gap or a very light band, from about −2.19 to −0.14 eV.", "The remaining notes are on the crystal's structure and ground state.", "The magnetic order is undecided, since the lowest states are too close to rank with confidence."]}, "run_times": {"this_property": ["Our DFT code, r²SCAN+rVV10 single point with density of states (10 atoms, 405 k-points, 2,048-point k-mesh for the density of states, spin-polarised): 2.7 min on 16 vCPUs (Intel Xeon)."]}}